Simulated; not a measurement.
{"property": "core-level binding energies and their shifts (XPS)", "surface": "Si(100)-(2×1), with one OH and one H on each dimer, and every OH on the same side of the row", "species": "EtOH (ethanol), adsorbed whole. No atom of it is within bonding distance of the surface. It donates 1 hydrogen bond and accepts 1 hydrogen bond.", "structure_from": "r²SCAN+rVV10 in our DFT code relaxed it, after a search with a learned potential. It's the lowest structure found in which the adsorbate stays whole, and its reactions, which may lead lower, weren't searched for. In that functional it lies at -0.81 eV from the clean slab and the free adsorbate.", "series": ["Core levels after adsorption of water and the alcohols, ROH, on Si(100)-(2×1), with one OH and one H on each dimer, and every OH on the same side of the row, changing the group R", "Core levels after adsorption of ethyl compounds, EtX, on Si(100)-(2×1), with one OH and one H on each dimer, and every OH on the same side of the row, changing the head group X", "Core levels after adsorption of EtOH on the hydroxylated (100) faces of Si and Ge, changing the share of Ge", "Core levels after adsorption of EtOH on Si(100), changing how the surface is ended"], "slab": "The slab was cut from the bulk crystal, with 7 atomic layers and an H-capped back. The lowest 2 layers and their H are held. The best arrangements from annealing with the learned potential PET-MAD-S were at most 0.01 eV lower in DFT. Here its cell has 56 Si, 30 H, 5 O and 2 C in all, on 1.18 nm², which makes 0.85 of the added species per nm². The clean face is metastable, as a rearranged form of a slab of 84 atoms lies about 0.8 eV lower in r²SCAN+rVV10.", "definition": "A binding energy is the energy that takes one electron out of that atom's core shell, with the other electrons relaxed and the nuclei held, as in the main line of an X-ray photoelectron spectrum (XPS). It counts from the clean face's vacuum level, with the substrate's own lines held where they are on the clean face, as spectra are aligned in practice. A measured spectrum counts from the sample's Fermi level, and so lies several eV lower, so it's the distances between the lines here, the substrate's included, that compare with one. A shift is this line less the other, so that a positive one is a higher binding energy. Its initial-state part is the change in the depth of the shell's Kohn–Sham level without a hole, and its final-state part is the rest, which is negative where the hole is better screened. Satellites, multiplets and vibrations are left out.", "method": "Plane-wave PAW DFT in VASP 6.6.1, in r²SCAN, HSE06 and PBEsol, all on that one structure, with a cutoff of 450 eV, real-space projectors, Gaussian smearing of 0.05 eV, a shifted 2×2 mesh, and the Coulomb kernel cut off across the vacuum. The PAW files are Si_GW, H, O and C. Each energy is the difference of two self-consistent total energies, with and without the hole (ΔSCF). The hole is spherical and has no spin, and the rest of the core is frozen. The runs have no spin. The electron leaves the slab. Our own classical correction turns the thin slab, with a hole in every cell, into a thick solid with one hole. It treats the hole as a charge in a layered dielectric (after Komsa and Pasquarello, Phys. Rev. Lett. 110, 095505, 2013), whose permittivity is the slab's own answer to a field in r²SCAN. With a hole the bands' fillings are held, with few or no empty bands, so VASP's warnings of too few bands and of their order are expected. The energy is minimised until a step gains under 3 meV, or for at most 16 steps (twice, if those still gain over 30), in PBEsol from the ground state's orbitals, and then in each other functional from the last one's. That aims at the state which grows out of the ground state, though where the hole pulls an empty level down, electrons can drift into it. HSE06 took one point of that mesh, plus r²SCAN's change from there to the whole mesh. Charges are Bader's, from critic2, and count the hole's own. They're only a rough guide to a shift, since a hole makes its atom's basin swell, and the border between two atoms of one element moves easily. So a species' gain of Bader electrons overstates what the hole draws from the slab, most of all where its atom is bonded to the surface. A bond here is a distance within about 0.4 Å of the sum of two covalent radii.", "scale": "The calculation gives only differences, so each functional is made to match one measured line of each element, which no shift depends on: O 1s at 539.9 eV in H2O gas (as given by Ozaki et al., 2016); C 1s at 290.84 eV in CH4 gas (as given by Wang and Chong, 2025); Si 2p3/2 at 107.1 eV in SiH4 gas (our estimate from the 107.3 eV that Ozaki et al., 2016 give for Si 2p, which we take for the doublet's centre).", "known_errors": "Our lab check was on bare and ended faces of Si, Ge, diamond and SiC, small organic molecules on Si and Ge, and bare III–V faces. r²SCAN missed 31 measured shifts between two lines of one element in one sample by 0.12 eV on average, or 25% of their mean size (HSE06 by 0.12 eV and PBEsol by 0.14 eV), and by 0.6 at most, and had the right sign in 24 of the 25 of 0.2 eV or more. It missed 6 distances between lines of unlike elements by 0.17 eV on average, or 0.06% (HSE06 by 0.16 eV and PBEsol by 0.24 eV), and by 0.3 at most. In a change of those from one species or surface to another it missed by 0.23 eV, or 25% of the changes' mean size. That met our own marks. On the molecules by which we chose the PAW files, r²SCAN's shifts differed on average from those of all-electron PySCF, whose whole core relaxes, by 0.03 eV for O (2%; 8 molecules; 0.05 eV in the final-state part alone), 0.05 eV for C (1%; 10 molecules; 0.03 eV in the final-state part alone) and 0.18 eV for Si (7%; 6 molecules; 0.11 eV in the final-state part alone). In tests on a few insulators and semiconductors, a line moved by 0.03 eV on average and 0.16 at most with the holes twice as far apart, at the same coverage (21 holes, in PBEsol); by 0.03 eV on average and 0.10 at most with a thicker slab (9 holes, in PBEsol); by 0.01 eV on average and 0.08 at most with a finer k-mesh (15 holes, in PBEsol); by 0.03 eV on average and 0.13 at most with a cutoff of 600 eV and exact projectors (9 holes, in r²SCAN). No shift of a surface species from a free molecule was checked against measurements, and such a one also has the error of the face's vacuum level. The lines are for this coverage, and include the field of the species in the other cells. In three PBEsol tests outside metals, a quarter of the coverage moved a line by 0.14 to 0.37 eV, or 14 to 27% of the species' change to the vacuum level. A line also depends on its structure: bonds 0.02 Å shorter moved one molecule's Hf 4f by 0.22 eV.", "substrate": {"about": "Its own lines are of a hole on one atom near the clean slab's middle, which is only 6 Å under its outermost atoms, moved by their initial-state shifts to the mean of that element's atoms there.", "binding_energy_eV": {"Si 2p3/2": {"r²SCAN": 103.57, "HSE06": 103.68, "PBEsol": 103.71}}, "standard_deviation_of_those_atoms'_levels_in_r²SCAN_eV": {"Si": 0.15}, "electronic_permittivity_in_the_slab's_middle_in_r²SCAN": 11.3, "change_of_the_vacuum_level_from_the_clean_face's_in_r²SCAN_eV": 0.11}, "lines": [{"line": "O 1s", "atom": "O1", "which_is": "O in EtOH (which has no bond to the surface), bonded to H and C", "atoms_like_it_with_itself": 1, "bond_lengths_ang": {"H": [0.98], "C": [1.43]}, "hydrogen_bonds": ["accepted from O, 1.64 Å from the H", "donated to O, 1.79 Å from the H"], "height_over_the_clean_face's_outermost_heavy_atom_ang": 1.4, "binding_energy_eV": {"r²SCAN": 537.14, "HSE06": 537.13, "PBEsol": 537.17}, "shifts": [{"from": "free EtOH's O bonded to H and C", "eV": {"r²SCAN": -1.63, "HSE06": -1.63, "PBEsol": -1.66}, "initial-state_part_in_r²SCAN_eV": 0.25, "final-state_part_in_r²SCAN_eV": -1.88}], "in_r²SCAN": {"bader_charge_without_and_with_the_hole_e": [-1.21, -0.76], "species'_gain_of_bader_electrons_with_the_hole": 0.13, "correction_for_the_hole's_images_already_included_eV": 3.03}}, {"line": "C 1s", "atom": "C2", "which_is": "C in EtOH (which has no bond to the surface), bonded to 2 H, O and C", "atoms_like_it_with_itself": 1, "bond_lengths_ang": {"H": [1.09, 1.1], "O": [1.43], "C": [1.51]}, "height_over_the_clean_face's_outermost_heavy_atom_ang": 1.3, "binding_energy_eV": {"r²SCAN": 290.87, "HSE06": 290.91, "PBEsol": 290.82}, "shifts": [{"from": "free EtOH's C bonded to 2 H, O and C", "eV": {"r²SCAN": -1.47, "HSE06": -1.47, "PBEsol": -1.53}, "initial-state_part_in_r²SCAN_eV": 0.08, "final-state_part_in_r²SCAN_eV": -1.55}], "in_r²SCAN": {"bader_charge_without_and_with_the_hole_e": [0.53, -0.59], "species'_gain_of_bader_electrons_with_the_hole": 0.08, "correction_for_the_hole's_images_already_included_eV": 3.08}}, {"line": "C 1s", "atom": "C3", "which_is": "C in EtOH (which has no bond to the surface), bonded to 3 H and C", "atoms_like_it_with_itself": 1, "bond_lengths_ang": {"H": [1.09, 1.09, 1.09], "C": [1.51]}, "height_over_the_clean_face's_outermost_heavy_atom_ang": 2.3, "binding_energy_eV": {"r²SCAN": 289.5, "HSE06": 289.52, "PBEsol": 289.49}, "shifts": [{"from": "free EtOH's C bonded to 3 H and C", "eV": {"r²SCAN": -1.23, "HSE06": -1.23, "PBEsol": -1.28}, "initial-state_part_in_r²SCAN_eV": 0.1, "final-state_part_in_r²SCAN_eV": -1.33}], "in_r²SCAN": {"bader_charge_without_and_with_the_hole_e": [0.03, -1.12], "species'_gain_of_bader_electrons_with_the_hole": 0.07, "correction_for_the_hole's_images_already_included_eV": 3.26}}], "agreement_of_the_functionals": {"shifts_whose_sign_they_agree_on": 3, "shifts_whose_sign_they_disagree_on": 0, "their_mean_span": "0.05 eV, or 3% of the shifts' mean size"}, "clean_face's_top_atoms'_binding_energies_in_r²SCAN_eV": ["O bonded to H and Si, 0.0 Å deep: 536.60"], "structure": {"about": "In Å, with z along the outward normal. The atoms with lines are numbered, and the rest of the species and the slab's nearest atoms follow.", "cell_ang": [[10.872, 0.0, 0.0], [0.0, 10.872, 0.0], [0.0, 0.0, 24.0]], "atoms": ["O1 0.00 0.00 0.00", "C2 -1.01 1.01 -0.09", "C3 -0.73 2.17 0.83", "H 0.20 2.67 0.54", "H -0.63 1.83 1.86", "H -1.53 2.91 0.78", "H -1.95 0.52 0.18", "H -1.10 1.35 -1.13", "H 0.81 0.38 -0.38", "H -0.58 -1.28 -0.84", "O 2.04 1.15 -1.43", "H 2.63 1.86 -1.13", "H -3.77 1.22 -1.56", "O -1.04 -1.95 -1.43", "H -0.99 3.96 -1.57", "Si 2.39 0.60 -2.99", "Si -2.29 2.51 -4.17", "Si -1.37 4.31 -2.97", "Si -4.10 1.58 -2.97"]}, "run_times": ["the ground state of a slab in VASP, in PBEsol and then r²SCAN, with its answer to a field (93 atoms): 498 s on 16 vCPUs (AMD EPYC).", "the ground state of a slab in VASP, in PBEsol and then r²SCAN and then HSE06 (93 atoms): 560 s on 16 vCPUs (AMD EPYC).", "a core hole of a slab in VASP, in PBEsol and then r²SCAN, 3 runs (93 atoms): 257 to 321 s each on 16 vCPUs (AMD EPYC).", "a core hole of a slab in VASP, in PBEsol and then r²SCAN and then HSE06, 3 runs (93 atoms): 338 to 500 s each on 16 vCPUs (AMD EPYC, Intel Xeon)."]}